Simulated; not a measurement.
{"formula": "CrFe2AlB4", "space_group": "Pmmm", "property": "orbital make-up of the electronic states", "method": {"name": "r²SCAN, with Löwdin's projections of the states", "program": "our DFT code", "known_error": "In our tests on 61 crystals, our DFT code and VASP agreed within 0.05 eV on a centre and 1 point on a share nine times in ten, but another choice of orbitals often changes a share by 10 to 60% of itself, and typically moves a centre by 0.1 eV, or by 0.3 for an early metal's d and 0.7 for a metal's p."}, "notes": ["Our DFT code projects the states on free atoms' orbitals, made orthogonal by Löwdin's method, and our own script averages over energy, so counts and shares are approximate.", "A shell's centre is the mean energy of the middle 80% of its filled states, over all its element's atoms, and its marks are the means around their 10% and 90% points. Its count includes its share of the bonds, so a formally empty shell has one too.", "Energies are from the Fermi level, and states are counted down to −12 eV, or −17 for Cr 3d, Al 3p and B 2p. A shell may have gaps between its marks, so its centre is a mean and needn't be a level. Weight in a distant band can pull a mark far out, and the centre too.", "Densities of states are of both spins, and are converged to about 5%, except beside narrow peaks and in dips. Those at the Fermi level are averaged over about 0.1 eV, so beside a steep edge they take in its tail.", "The rest of the states lies in shells that aren't named, such as most elements' outer s, or in no orbital, as between the atoms. Most metals' empty p shells aren't projected on, so their neighbours' counts and shares take in part of that weight.", "The remaining notes are on the crystal's structure and ground state.", "r²SCAN puts the magnetic metals Cr, Fe and Co too low in energy beside many of their compounds, so one that has been made can seem unstable, most of all where that element is among its competing phases.", "r²SCAN can give a metal moments that are too large, or that the real one lacks, and can choose the wrong order."], "caution": "The crystal's structure or ground state is in some doubt; see the notes after the results.", "structure": {"cell": {"a": 2.895, "b": 2.923, "c": 8.064}, "sites": [["Cr", "1a", 0, 0, 0], ["Fe", "2r", 0, 0.5, 0.3015], ["Al", "1d", 0.5, 0, 0.5], ["B", "2s", 0.5, 0, 0.2215], ["B", "2t", 0.5, 0.5, 0.1079]], "relaxed_in": "r²SCAN", "starting_structure": "a calculated one, made by putting other elements into a structure from the Materials Project or the Crystallography Open Database and relaxing it with the learned potential PET-OMat"}, "values": {"filled_shells": {"Cr 3d": {"electrons_per_atom": 5.1, "centre_eV": -3.04, "lower_mark_eV": -8.0, "upper_mark_eV": -0.4}, "Fe 3d": {"electrons_per_atom": 6.9, "centre_eV": -2.7, "lower_mark_eV": -5.6, "upper_mark_eV": -0.8}, "Al 3p": {"electrons_per_atom": 2.2, "centre_eV": -4.84, "lower_mark_eV": -9.7, "upper_mark_eV": -1.8}, "B 2p": {"electrons_per_atom": 2.6, "centre_eV": -6.14, "lower_mark_eV": -10.9, "upper_mark_eV": -2.5}}, "states_at_the_fermi_level_per_eV_per_atom": 0.32, "mean_states_per_eV_per_atom_in_ranges_from_the_fermi_level": {"−1.5 to 0 eV": 0.52, "−0.3 to 0 eV": 0.37, "0 to 0.3 eV": 0.33, "0 to 1.5 eV": 0.38}, "shares_at_the_fermi_level_percent": {"Cr 3d": 45, "Fe 3d": 37, "B 2p": 12, "Al 3p": 3, "the rest": 4}, "states_at_the_fermi_level_per_eV_per_atom_of_its_element": {"Cr 3d": 1.14, "Fe 3d": 0.47, "Al 3p": 0.083, "B 2p": 0.076}}, "ground_state": {"method": "r²SCAN", "program": "our DFT code", "energy_above_hull_meV_per_atom": 27, "magnetic_order": "antiferromagnetic", "kind_of_order_is_decided_in_this_method": false}, "notes_on_the_results": {"notes": ["Within 1.5 eV of the Fermi level the density of states, per eV and atom and averaged over about 0.1 eV, is highest (0.69) at −1.45 eV. Within 1.5 eV of the Fermi level it is lowest (0.31) at +0.65 eV.", "The remaining notes are on the crystal's structure and ground state.", "The magnetic order is undecided, since the lowest states are too close to rank with confidence.", "In its magnetic order, a distortion shifts atoms by up to 0.04 Å, which is averaged out in the structure that is given."]}, "run_times": {"this_property": ["Our DFT code, r²SCAN single point with density of states (32 atoms, 180 k-points, 1,056-point k-mesh for the density of states, spin-polarised): 1.7 min on 16 vCPUs (AMD EPYC)."]}}